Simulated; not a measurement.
{"formula": "Tl3Zn2NiF9", "space_group": "P-3m1", "property": "orbital make-up of the electronic states", "method": {"name": "r²SCAN+U (U = 2.4 eV on Ni), with Löwdin's projections of the states", "program": "our DFT code", "known_error": "In our tests on eleven compounds of Cr to Ni, VASP's U, which acts on other orbitals than our DFT code's, gave the d states 1 to 9 points more of the valence edge, in one made the lowest empty state another band's, and moved the d states' centre up by up to 0.4 eV and the anion's p down by up to 0.6 in the five where those were compared, while another choice of orbitals often changes a share by 10 to 60% of itself."}, "notes": ["Our DFT code projects the states on free atoms' orbitals, made orthogonal by Löwdin's method, and our own script averages over energy, so counts and shares are approximate.", "A shell's centre is the mean energy of the middle 80% of its filled states, over all its element's atoms, and its marks are the means around their 10% and 90% points. Its count includes its share of the bonds, so a formally empty shell has one too.", "What a shell has below the lowest energy that is counted, as in the 2s bands of N, O and F, is left out, so its count can be short.", "In our tests against measurement (in arXiv:1505.05245 and arXiv:2007.11150), r²SCAN put the d states of Zn and Cd 1.6 to 3.2 eV too high.", "Energies are from the valence-band top, and states are counted down to −12 eV, or −17 for Tl 6s and Zn 3d. A shell may have gaps between its marks, so its centre is a mean and needn't be a level. Weight in a distant band can pull a mark far out, and the centre too.", "The U lowers the filled states of the shell that it acts on and raises the empty ones, so these figures depend on its size.", "The shares of the highest filled and the lowest empty state are means over any states that are degenerate with them. Those within 0.3 eV can differ, since a flatter band nearby can outweigh that state.", "The rest of the states lies in shells that aren't named, such as most elements' outer s, or in no orbital, as between the atoms. Most metals' empty p shells aren't projected on, so their neighbours' counts and shares take in part of that weight.", "These states are calculated without spin–orbit coupling, which would split Tl 6p.", "The remaining notes are on the crystal's structure and ground state.", "In our tests on five chlorides and bromides, the gap in r²SCAN with a U was up to 1.5 eV too narrow. We have tested no fluoride, whose gap may be several eV too narrow.", "r²SCAN+U can choose the wrong magnetic order, or give one to a crystal that really has none."], "structure": {"cell": {"a": 5.813, "c": 7.12}, "sites": [["Tl", "1a", 0, 0, 0], ["Tl", "2d", "1/3", "2/3", 0.334], ["Zn", "2d", "1/3", "2/3", 0.8325], ["Ni", "1b", 0, 0, 0.5], ["F", "3e", 0.5, 0, 0], ["F", "6i", 0.1659, 0.8341, 0.6655]], "relaxed_in": "r²SCAN+U (U = 2.4 eV on Ni)", "starting_structure": "a calculated one from the Alexandria database"}, "values": {"filled_shells": {"Tl 6s": {"electrons_per_atom": 1.9, "centre_eV": -1.85, "lower_mark_eV": -5.3, "upper_mark_eV": -0.1}, "Tl 6p": {"electrons_per_atom": 0.5, "centre_eV": -3.62, "lower_mark_eV": -5.2, "upper_mark_eV": -1.6}, "Zn 3d": {"electrons_per_atom": 10.0, "centre_eV": -4.14, "lower_mark_eV": -5.6, "upper_mark_eV": -2.2}, "Ni 3d": {"electrons_per_atom": 8.1, "centre_eV": -2.56, "lower_mark_eV": -5.4, "upper_mark_eV": -1.2}, "F 2p": {"electrons_per_atom": 5.7, "centre_eV": -3.32, "lower_mark_eV": -5.5, "upper_mark_eV": -1.6}}, "shares_within_0.3_eV_of_the_valence_band_top_percent": {"Tl 6s": 57, "F 2p": 39, "Ni 3d": 2, "Tl 6p": 1, "the rest": 1}, "shares_within_0.3_eV_of_the_conduction_band_bottom_percent": {"Ni 3d": 76, "Tl 6p": 8, "F 2p": 6, "the rest": 9}, "shares_of_the_highest_filled_state_percent": {"Tl 6s": 60, "F 2p": 37, "Ni 3d": 2, "Zn 3d": 1}, "shares_of_the_lowest_empty_state_percent": {"Ni 3d": 58, "Tl 6p": 22, "F 2p": 5, "the rest": 15}}, "ground_state": {"method": "r²SCAN+U", "program": "our DFT code", "energy_above_hull_meV_per_atom": 1, "magnetic_order": "antiferromagnetic"}, "run_times": {"this_property": ["Our DFT code, r²SCAN+U single point with density of states (30 atoms, 5×5×5 k-mesh, 11×11×11 k-mesh for the density of states, spin-polarised): 4.2 min on 16 vCPUs (Intel Xeon)."]}}